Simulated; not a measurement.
{"subject": "Diffusion of one W adatom on Mo(110) under 1.5% of biaxial compression", "series": ["Adatoms on Mo(110) under 1.5% of biaxial compression, in which the adatom changes", "W adatoms on Mo(110), under strain, in which the biaxial strain changes"], "substrate": "The cell has Mo₆₄ and one adatom, in 10.73 × 10.73 Å at 109°, and is 22.2 Å high. It was cut from the bcc crystal (a = 3.143 Å in r²SCAN+rVV10), with close-packed rows along x, and its lowest 32 atoms are held. The clean slab was relaxed in each semilocal method, also from one random shake, which found nothing lower by over 0.02 eV. No other reconstruction was tried, whatever the real face does.", "method": {"r²SCAN+rVV10": "Plane-wave PAW in the DFT code, with a cutoff of 450 eV (the middle of a smooth one), 3 × 3 k-points centred on Γ, Gaussian smearing of 0.15 eV extrapolated to zero, and a dipole correction. Sites and saddles were run without spin, unless a test of each found a lower magnetic state. Each site and saddle is converged to 0.03 eV/Å on DFT's own forces, and each saddle's DFT curvature along its path is negative or nearly zero, unless a doubt says otherwise. Forces had an SCF tolerance of 1e-6 eV an atom, which is looser than the default. Each energy had the default, and the program's search for lower electronic states.", "PBEsol": "Converged in the same way at its own lattice constant (-0.4%), with a cutoff of 420 eV. Its points began at r²SCAN+rVV10's, and it had no search of its own for other sites or paths.", "RPBE": "Converged in the same way at its own lattice constant (+1.0%), with a cutoff of 420 eV. Its points began at r²SCAN+rVV10's, and it had no search of its own for other sites or paths.", "search": "The learned potential PET-MAD-S v1.6.0 and then PET-OMat-S v1.0.0, corrected to this case's 9 r²SCAN+rVV10 points, proposed the structures. From 6 unlike places it found 1 site and traced 2 paths between sites, and 2 exchanges with one surface atom, of which DFT followed the lowest if it came within about 0.6 eV of the hops. Every energy here is DFT's, but which sites a saddle joins, and the stability of each point in other directions, rest on that corrected potential. An exchange that DFT didn't follow can still end far below the adatom's lowest site.", "left_out": "The energies have no zero-point or thermal part, and no spin–orbit coupling. The cell is neutral, and the surface has no defects but those named."}, "known_errors": ["No measurement on a strained, capped, alloyed or partly covered metal was compared. Against 87 measured barriers on flat faces, mostly of metals, r²SCAN+rVV10's median error is 26% (0.08 eV), more often too high than too low, which misses our mark of 20%. Between cases that share an adatom or a substrate and differ by over 0.1 eV, it has the right order in 169 of 186 pairs, with a mean error of 47% of the mean difference. The measurements have errors too, and those of different laboratories sometimes differ severalfold. On the 67 that all three have, the median errors are 25% in r²SCAN+rVV10, 26% in PBEsol and 19% in RPBE.", "Against 26 measured adsorption energies of metal atoms, nearly all on metals, r²SCAN+rVV10's median error is 26% (0.53 eV; always guessing the measured median gives 15%), and it binds too strongly in 21. That misses our mark of 10%.", "A harder search from other starts, begun on another potential, was made for 24 random cases of this sort. It changed none of 31 barriers by over 0.03 eV, and 2 more had a value in only one of the searches. Rearranged structures are only met by chance, and it met one over 0.1 eV below the usual search's lowest in 1 of those cases. In one its lowest site was 1.6 eV (20%) higher.", "In 15 random cases on flat metals, two more layers with a finer k-mesh and more vacuum changed barriers by a mean of 0.01 eV (2% of their mean size) and at most 0.03 eV, and adsorption energies by a mean of 0.04 eV (1% or less of their mean size) and at most 0.14 eV. In 1 case the larger cell gave no barrier. In one more the two cells' lowest sites were unlike structures, 2.8 eV apart.", "In 11 random cases on flat metals, a wider cell changed barriers by a mean of 0.01 eV (3% of their mean size) and at most 0.07 eV, and adsorption energies by a mean of 0.04 eV (1% of their mean size) and at most 0.11 eV. In one more the two cells' lowest sites were unlike structures, 1.1 eV apart."], "meanings": "An adsorption energy is from the clean slab and the free atom, and is negative where the atom binds. A barrier for hopping is the highest saddle on the lowest route that was found from the adatom's lowest site to a copy of it, less that site's energy. A structure counts as rearranged, and not as a site, if an atom of the slab has left its place, or if the adatom lies over 2 Å below where it would touch the slab from above (by covalent radii).", "energies_eV": {"barrier for hopping, in the easiest direction": {"r²SCAN+rVV10": 0.707, "PBEsol": 0.702, "RPBE": 0.671}, "adsorption energy": {"r²SCAN+rVV10": -6.422, "PBEsol": -7.261, "RPBE": -6.02}}, "agreement_between_methods": ["The barrier for hopping spans 0.036 eV among these 3 methods, or 5% of their mean size.", "The adsorption energy spans 1.241 eV among these 3 methods, or 19% of their mean size.", "They agree on the sign of each energy that more than one of them gives."], "rates_per_second": {"about": "At 25, 100, 250 and 400 °C, for crossing one copy of that saddle from the site that its barrier counts from, by transition-state theory with no tunnelling or recrossing. Every method takes r²SCAN+rVV10's prefactors, which treat the adatom alone, on a held slab, as a quantum harmonic oscillator. The prefactors haven't been checked against measurements, and an error of 0.1 eV in a barrier changes a rate 49-fold at 25 °C and 5.6-fold at 400 °C.", "hopping, in the easiest direction": {"prefactor": "1.6e12, 1.6e12, 1.6e12, 1.6e12 (from vibrations of 1.5, 3.3 and 5.6 THz at the site, and 3.1 and 5.6 THz across the saddle)", "r²SCAN+rVV10": "1.8e0, 4.5e2, 2.5e5, 8.1e6", "PBEsol": "2.2e0, 5.3e2, 2.8e5, 8.9e6", "RPBE": "7.3e0, 1.4e3, 5.5e5, 1.5e7", "fastest_over_slowest": "4.1, 3.1, 2.2, 1.9"}}, "routes_in_r²SCAN+rVV10": {"barrier for hopping, in the easiest direction": "Routes of this height span the whole plane. On the corrected potential one of them has 1 move, of 2.7 Å, and advances by (2.7, 0.0) Å."}, "sites_and_saddles_in_r²SCAN+rVV10": {"lowest site": {"place": "a long bridge (the lattice's own site)", "nearest_neighbours_A": "2 Mo at 2.41, 1 Mo at 2.73, 1 Mo at 2.74", "height_over_the_clean_slab's_outermost_atom_A": 1.83, "most_displaced_atom_of_the_slab": "Mo, by 0.14 Å", "adatom's_Bader_charge_e": -0.19, "adatom's_Hirshfeld_moment_muB": 0.0, "change_in_the_work_function_eV": -0.47, "atoms_around_the_adatom_A": "W 0.00 0.00 0.00; Mo -0.91 -1.29 -1.82; Mo 0.91 1.29 -1.82; Mo 1.75 -1.24 -1.70; Mo -1.75 1.24 -1.70; Mo 0.00 0.00 -4.02"}, "saddle of the hop": {"energy_over_the_lowest_site_eV": 0.707, "place": "a short bridge", "nearest_neighbours_A": "2 Mo at 2.35", "height_over_the_clean_slab's_outermost_atom_A": 1.84, "most_displaced_atom_of_the_slab": "Mo, by 0.13 Å", "adatom's_Bader_charge_e": -0.17, "adatom's_Hirshfeld_moment_muB": 0.0, "change_in_the_work_function_eV": -0.41, "adatom's_rough_share_of_the_motion_along_the_path": 0.95, "atoms_around_the_adatom_A": "W 0.00 0.00 0.00; Mo -0.46 1.37 -1.85; Mo 0.47 -1.37 -1.86; Mo -2.18 -1.21 -1.74; Mo 2.18 1.21 -1.74; Mo -3.14 1.29 -1.79; Mo 3.14 -1.29 -1.79"}}, "clean_surface": {"work_function_eV": {"r²SCAN+rVV10": 4.82, "PBEsol": 4.78, "RPBE": 4.5}, "top_layer's_d_band_centre_from_the_Fermi_level_eV": {"r²SCAN+rVV10": {"Mo": -0.24}}}, "free_atom": {"moment_muB": {"r²SCAN+rVV10": 6.0, "PBEsol": 6.0, "RPBE": 6.0}, "note": "Each is that method's lowest state, while the real atom has 4 unpaired electrons (by ASE's table)."}, "run_times": ["r²SCAN+rVV10 relaxation of a bulk metal in the DFT code (1 atoms): 9 s on 8 vCPUs (AMD EPYC).", "r²SCAN+rVV10 relaxation of a clean slab (64 atoms): 350 s on 16 vCPUs (AMD EPYC).", "search for sites and paths on the learned potential PET-MAD-S v1.6.0 (65 atoms): 135 s on 8 vCPUs (Intel Xeon).", "r²SCAN+rVV10 single points that steer the search in the DFT code, 3 runs (65 atoms): 98 to 233 s each on 16 vCPUs (AMD EPYC, Intel Xeon).", "search for sites and paths on the learned potential PET-OMat-S v1.0.0, corrected to the DFT points so far, 3 runs (65 atoms): 75 to 143 s each on 8 vCPUs (AMD EPYC, Intel Xeon).", "r²SCAN+rVV10 points that settle a minimum, and its search for lower states, in the DFT code (65 atoms): 996 s on 16 vCPUs (Intel Xeon).", "r²SCAN+rVV10 points that settle a saddle, and its search for lower states, in the DFT code (65 atoms): 692 s on 16 vCPUs (Intel Xeon).", "r²SCAN+rVV10 single point of a clean slab, with the search for lower states, in the DFT code (64 atoms): 348 s on 16 vCPUs (AMD EPYC).", "r²SCAN+rVV10 states of a free atom in the DFT code (1 atoms): 31 s on 8 vCPUs (AMD EPYC).", "r²SCAN+rVV10 single points for the adatom's vibrations in the DFT code, 2 runs (65 atoms): 173 to 363 s each on 16 vCPUs (AMD EPYC, Intel Xeon).", "PBEsol relaxation of a bulk metal in the DFT code (1 atoms): 7 s on 8 vCPUs (AMD EPYC).", "PBEsol relaxation of a clean slab, 2 runs (64 atoms): 42 to 291 s each on 16 vCPUs (AMD EPYC, Intel Xeon).", "PBEsol single point of a clean slab, with the search for lower states, in the DFT code (64 atoms): 286 s on 16 vCPUs (AMD EPYC).", "PBEsol states of a free atom in the DFT code (1 atoms): 13 s on 8 vCPUs (AMD EPYC).", "PBEsol points that settle a minimum, and its search for lower states, in the DFT code (65 atoms): 241 s on 16 vCPUs (AMD EPYC).", "PBEsol points that settle a saddle, and its search for lower states, in the DFT code (65 atoms): 203 s on 16 vCPUs (AMD EPYC).", "RPBE relaxation of a bulk metal in the DFT code (1 atoms): 7 s on 8 vCPUs (AMD EPYC).", "RPBE relaxation of a clean slab, 2 runs (64 atoms): 47 to 300 s each on 16 vCPUs (AMD EPYC, Intel Xeon).", "RPBE single point of a clean slab, with the search for lower states, in the DFT code (64 atoms): 349 s on 16 vCPUs (AMD EPYC).", "RPBE states of a free atom in the DFT code (1 atoms): 13 s on 8 vCPUs (AMD EPYC).", "RPBE points that settle a minimum, and its search for lower states, in the DFT code (65 atoms): 466 s on 16 vCPUs (Intel Xeon).", "RPBE points that settle a saddle, and its search for lower states, in the DFT code (65 atoms): 271 s on 16 vCPUs (AMD EPYC)."]}